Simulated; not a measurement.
{"formula": "Li7Nb8O24", "space_group": "P1", "property": "magnetic ground state among collinear orders", "method": {"name": "r²SCAN", "program": "dft", "known_error": "On insulators without a U in our tests, it told rightly whether a magnet has a net moment or is an antiferromagnet in 124 of 135, missed measured ordered moments by 0.4 μB on average, and gave an order to 9 of 22 that really have none. Its competing phases and elements may have used one too. Put on one zero, their energies agreed within 0.13 meV per atom in nine of ten, but about one magnetic run in fifty ended in another state."}, "notes": ["The moments are spins alone, and a site's is that within a sphere whose radius is about 0.4 of its atom's shortest bond.", "A label such as O8 counts that element's sites, in the structure's order.", "Where the moments lie on non-metals, the gap in r²SCAN can be far narrower than a hybrid functional's."], "caution": "Some of these results are doubtful; see the notes after them.", "values": {"magnetic_order": "ferromagnetic", "kind_of_order_is_decided_in_this_method": false, "net_moment_μB_per_formula_unit": 1.0, "magnetisation_T": 0.027, "site_moments_μB": {"O8": 0.66, "O12": 0.17, "O24": 0.04}, "list_of_orders": [{"order": "parallel spins", "energy_meV_per_magnetic_atom": 0}, {"order": "spins opposed in none of the O8–O8 pairs at 5.18 Å, none at 8.87 Å and all at 9.72 Å", "energy_meV_per_magnetic_atom": 0.1}, {"order": "spins opposed in none of the O8–O8 pairs at 5.18 Å, all at 8.87 Å and all at 9.72 Å", "energy_meV_per_magnetic_atom": 0.1}, {"order": "spins opposed in none of the O8–O8 pairs at 5.18 Å, all at 8.87 Å and none at 9.72 Å", "energy_meV_per_magnetic_atom": 0.1}, {"order": "spins opposed in all of the O8–O8 pairs at 5.18 Å, none at 8.87 Å and all at 9.72 Å", "energy_meV_per_magnetic_atom": 0.9}]}, "structure": {"cell": {"a": 5.183, "b": 8.87, "c": 9.72, "alpha": 107.27, "beta": 89.76, "gamma": 90.25}, "sites": [["Li", "1a", 0, 0, 0], ["Li", "1a", -0.0021, 0.2442, 0.7567], ["Li", "1a", 0.4735, 0.7455, 0.7362], ["Li", "1a", 0.4922, 0.9893, 0.4986], ["Li", "1a", 0.4891, 0.2464, 0.245], ["Li", "1a", 0.9939, 0.7473, 0.2522], ["Li", "1a", 0.9964, 0.4981, 0.49], ["Nb", "1a", 0.495, 0.106, 0.8264], ["Nb", "1a", 0.4798, 0.3493, 0.5738], ["Nb", "1a", 0.4939, 0.6035, 0.3222], ["Nb", "1a", 0.4948, 0.8585, 0.0823], ["Nb", "1a", 0.9579, 0.6057, 0.8154], ["Nb", "1a", 0.9926, 0.1098, 0.3259], ["Nb", "1a", 0.988, 0.8565, 0.5731], ["Nb", "1a", 0.9908, 0.3619, 0.0795], ["O", "1a", 0.1114, 0.7092, 0.6653], ["O", "1a", 0.1197, 0.2137, 0.1725], ["O", "1a", 0.1768, 0.9093, 0.1754], ["O", "1a", 0.1741, 0.4081, 0.6724], ["O", "1a", 0.1781, 0.5379, 0.1805], ["O", "1a", 0.1859, 0.032, 0.6698], ["O", "1a", 0.2836, 0.2675, 0.9221], ["O", "1a", 0.3119, 0.6811, 0.9094], ["O", "1a", 0.2986, 0.7824, 0.4217], ["O", "1a", 0.3161, 0.1592, 0.4238], ["O", "1a", 0.3712, 0.4624, 0.4226], ["O", "1a", 0.3654, 0.9529, 0.9194], ["O", "1a", 0.6175, 0.2144, 0.6744], ["O", "1a", 0.6215, 0.718, 0.1745], ["O", "1a", 0.67, 0.9064, 0.6691], ["O", "1a", 0.6774, 0.4064, 0.1778], ["O", "1a", 0.6795, 0.5371, 0.6735], ["O", "1a", 0.6878, 0.0397, 0.1752], ["O", "1a", 0.8057, 0.7894, 0.9265], ["O", "1a", 0.8058, 0.2869, 0.4268], ["O", "1a", 0.8042, 0.1597, 0.9252], ["O", "1a", 0.8092, 0.6597, 0.4202], ["O", "1a", 0.868, 0.9646, 0.4202], ["O", "1a", 0.9029, 0.4663, 0.9209]], "relaxed_in": "r²SCAN", "starting_structure": "a calculated one from the Materials Project"}, "ground_state": {"method": "r²SCAN", "program": "dft", "energy_above_hull_meV_per_atom": 42}, "notes_on_the_results": {"notes": ["By their coarse meshes of k-points, the list's energies can be several meV off.", "The lowest orders that were compared lie within 1 meV per magnetic atom of each other, so in this method the crystal would order only below about 10 K, if at all, unless other pairs of spins couple more strongly.", "The crystal's relaxation moved far from the starting structure.", "The magnetic order is undecided, since the lowest states are too close to rank with confidence. One of them has opposed spins and no net moment, and the values are for another.", "This is the lowest state found from nine collinear starts. The list's distances and energies, per magnetic atom, are from rougher runs with fewer k-points, on the structure relaxed from parallel spins. With the full k-points, and relaxed only where that promised a gain, the best other state lies 0.1 meV per magnetic atom higher. The list leaves out further states, from +0.9 up. The atoms that count as magnetic here are 4% of the O."]}}